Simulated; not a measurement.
{"formula": "BaAl2S4", "space_group": "P4/nbm", "property": "band gap under pressure", "method": {"name": "r²SCAN+rVV10, from cells of slightly less and more volume with the shape and atoms relaxed, at 0 K", "program": "dft", "known_error": "In our tests of r²SCAN on nine mostly stiff crystals without moments, the gap's dE/d ln V was on average 1.0 eV from the measured one and its dE/dP 7 meV per GPa, though a soft crystal's error per GPa can be many times that."}, "notes": ["The remaining notes are on the crystal's structure and ground state.", "The gap in r²SCAN+rVV10 is typically 20 to 30% too narrow, by our tests."], "caution": "Some of these results are doubtful; see the notes after them.", "values": {"gap_slope_with_pressure_meV_per_GPa": 22.2, "gap_slope_with_log_volume_eV": -0.82, "least_direct_gap_slope_with_log_volume_eV": -0.82, "hydrostatic_bulk_modulus_GPa": 37.1}, "structure": {"origin_choice": 2, "cell": {"a": 7.74, "c": 5.894}, "sites": [["Ba", "2a", 0.25, 0.25, 0], ["Al", "2c", 0.75, 0.25, 0], ["Al", "2d", 0.75, 0.25, 0.5], ["S", "8m", 0.0934, 0.9066, 0.2491]], "relaxed_in": "r²SCAN+rVV10", "starting_structure": "a calculated one from the Open Quantum Materials Database"}, "ground_state": {"method": "r²SCAN+rVV10", "program": "dft", "energy_above_hull_meV_per_atom": 6, "band_gap_eV": 4.25, "magnetic_order": "none"}, "notes_on_the_results": {"notes": ["With 2% less and more volume (steps of 0.02 in ln V), and the shape and atoms relaxed, the pressure changes by +0.78 and −0.71 GPa, which is a bulk modulus of 37.1 GPa. Each 1% of volume changes a by 0.41% and c by 0.19%.", "The r²SCAN+rVV10 gap changes by +15 meV when squeezed and by −18 meV when stretched, so dE/d ln V is −0.82 eV and dE/dP is 22.2 meV per GPa.", "The gap stays direct, so the least direct gap has nearly the same slope.", "A slope of under 1 eV in the volume is within the method's error, so even its sign is unsure.", "The remaining notes are on the crystal's structure and ground state.", "The crystal lies 6 meV per atom above another structure of this formula, one from OQMD in space group Fddd."]}, "run_times": {"this_property": ["r²SCAN+rVV10 relaxation in a fixed cell, 5 runs (14 atoms, 175 k-points): from 7 s (1 step) to 11 s (3 steps) on 16 vCPUs (AMD EPYC), summing to 43 s.", "r²SCAN+rVV10 single point with band energies (14 atoms, 36 k-points, bands at 30 k-points): 5 s on 16 vCPUs (AMD EPYC).", "r²SCAN+rVV10 single point with band energies, 2 runs (14 atoms, bands at 21 k-points): 11 s (24 k-points) and 12 s (36 k-points) on 4 vCPUs (AMD EPYC).", "Together these used 14 vCPU-minutes."]}}